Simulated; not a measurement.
{"formula": "Rb2Tl2GeO4", "space_group": "P2_1/m", "property": "relaxed structure and formation energy", "method": {"name": "r²SCAN+rVV10", "program": "our DFT code", "known_error": "On layered crystals in our tests, it missed measured formation enthalpies by 0.08 eV per atom and volumes by 1.9% on average. Its competing phases and elements may have used any of our builds. Put on one zero, their energies agreed within 0.13 meV per atom in nine of ten, but about one magnetic run in fifty ended in another state."}, "notes": ["The values with spin–orbit coupling rest on a further run, with no atom moved. All the others leave it out. In our tests on six compounds, our DFT code and VASP differed by 0.01 eV per atom on average in the coupling's effect on the formation energy.", "The hull is built from a list of measured and predicted phases of these elements, in the same method. Most of those were relaxed by a learned potential and then loosely by DFT, which in a few left the potential's cell as it was.", "Without spin–orbit coupling, which lowers free atoms of Tl, Pb, Bi and Po, the cohesive energy is too high.", "A label such as Rb1 counts that element's sites, in the structure's order.", "The formation energy is relative to bcc Rb, hcp Tl, diamond Ge and O₂ molecules.", "Our list of phases has no other structure of this formula, so none was compared.", "The gap in r²SCAN+rVV10 is typically 20 to 30% too narrow, by our tests."], "structure": {"cell": {"a": 5.704, "b": 5.862, "c": 10.97, "beta": 98.52}, "sites": [["Rb", "2e", 0.1965, 0.25, 0.2967], ["Rb", "2e", 0.7655, 0.25, 0.492], ["Tl", "2e", 0.5856, 0.25, 0.089], ["Tl", "2e", 0.9823, 0.25, 0.8973], ["Ge", "2e", 0.3468, 0.25, 0.7027], ["O", "2e", 0.2728, 0.25, 0.5431], ["O", "2e", 0.6578, 0.25, 0.7392], ["O", "4f", 0.2097, 0.0143, 0.7684]], "relaxed_in": "r²SCAN+rVV10", "before_relaxation": {"source": "a calculated one from the Open Quantum Materials Database", "space_group": "P-1", "cell": {"a": 5.794, "b": 5.937, "c": 10.847, "alpha": 89.55, "beta": 80.11, "gamma": 89.81}, "sites": [["Rb", "2i", 0.1974, 0.2461, 0.2103], ["Rb", "2i", 0.2277, 0.7488, 0.9955], ["Tl", "2i", 0.0005, 0.7479, 0.4013], ["Tl", "2i", 0.4095, 0.7495, 0.5838], ["Ge", "2i", 0.3515, 0.252, 0.798], ["O", "2i", 0.2076, 0.4862, 0.7339], ["O", "2i", 0.2155, 0.0155, 0.7341], ["O", "2i", 0.2803, 0.2491, 0.9617], ["O", "2i", 0.3389, 0.7407, 0.2455]]}}, "values": {"formation_energy_eV_per_atom": -1.527, "energy_above_hull_meV_per_atom": 0, "cohesive_energy_eV_per_atom": 3.95, "band_gap_eV": 2.1, "gap_is_direct": false, "least_direct_gap_eV": 2.13, "density_g_per_cm3": 6.56, "volume_Å3_per_atom": 20.15, "magnetic_order": "none", "formation_energy_with_spin_orbit_eV_per_atom": -1.502, "band_gap_with_spin_orbit_eV": 2.03, "least_direct_gap_with_spin_orbit_eV": 2.07, "dimensions_of_bonding": 2, "is_polar": false, "nearest_neighbours_Å": {"Ge–O": 1.74, "Tl–O": 2.34, "Rb–O": 2.67}, "neighbours": {"Rb1": "5 O (1 at 2.67, 2 at 2.79 and 2 at 3.09 Å)", "Rb2": "7 O at 2.86 to 3.27 Å [2 more O at 3.90 Å]", "Tl1": "2 O at 2.38 Å (81° apart)", "Tl2": "3 O (1 at 2.34 and 2 at 2.48 Å) [distorted TlO₃ trigonal pyramid]", "Ge": "4 O (1 at 1.74, 1 at 1.76 and 2 at 1.79 Å) [GeO₄ tetrahedron, angles 101 to 113°]", "O1": "1 Ge at 1.74 Å and 5 Rb at 2.67 to 2.96 Å", "O2": "1 Ge at 1.76 Å, 1 Tl at 2.34 Å (Ge–O–Tl 146°) and 3 Rb (1 at 2.87 and 2 at 3.09 Å)", "O3": "1 Ge at 1.79 Å, 2 Tl at 2.38 and 2.48 Å and 2 Rb at 2.79 and 3.27 Å"}, "shortest_distances_of_other_pairs_Å": {"Tl–Ge": 3.19, "Tl–Tl": 3.31, "Rb–Tl": 3.41, "Rb–Rb": 3.49, "Rb–Ge": 3.56}, "lowest_mixture_of_other_formulas": [{"formula": "Rb2GeO3", "space_group": "Pnma", "share_of_atoms": 0.667, "formation_energy_eV_per_atom": -1.949, "structure_is_by_analogy": true}, {"formula": "Tl2O", "space_group": "R-3m", "share_of_atoms": 0.333, "formation_energy_eV_per_atom": -0.68, "structure_is_from": "the Materials Project"}], "energy_above_that_mixture_meV_per_atom": -1}, "notes_on_the_results": {"notes": ["DFT reaches this structure both by itself and after a learned potential has taken the relaxation's first steps. No distortion of lower symmetry was looked for, except any that an order of spins or orbitals brings, so the crystal may be unstable against one.", "The crystal's relaxation began in space group P-1 with 18 atoms in the primitive cell, and ended within 0.03 Å of the higher symmetry of space group P2_1/m.", "Through its 2 O, Tl1 shares corners with 2 Tl (Tl–O–Tl 104°) and 2 Ge. Through its 3 O, Tl2 shares an edge with 1 Ge, and corners with 2 Tl (Tl–O–Tl 104°) and 1 Ge. Through its 4 O, Ge shares an edge with 1 Tl, and corners with 3 Tl. That count leaves out Rb.", "The strongest bonds, judged by their lengths, form layers, and the shortest contact between those is Tl–Tl at 3.31 Å.", "The Rb₂GeO₃ in the mixture lies 9 meV per atom below a measured form, which is in space group P2_1/c (COD 7222595).", "The relaxed crystal is itself among the listed phases, one from OQMD.", "No moments survive from a start with parallel spins.", "The band gap is indirect, from a point near k = (0, 0.22, 0) to a point near k = (0, 0.08, 0). At their nearest, the two edges' k-points lie 0.15 Å⁻¹ apart. The least direct gap lies at a point near k = (0, 0.08, 0). Here k is in the reciprocal axes of the conventional cell."]}, "run_times": {"relaxation_and_ground_state": ["The learned potential PET-MAD, first guess at the structure, which DFT may not use (18 atoms): 11 s on 4 vCPUs (AMD EPYC).", "Our DFT code, r²SCAN+rVV10 single point, 2 runs (18 atoms, 24 k-points, spin-polarised): 12 to 14 s each on 16 vCPUs (Intel Xeon).", "Our DFT code, r²SCAN+rVV10 single point (18 atoms, 24 k-points): 25 s on 4 vCPUs (Intel Xeon).", "Our DFT code, r²SCAN+rVV10 relaxation, 3 runs (18 atoms): from 8 s (24 k-points, 6 steps) to 44 s (24 k-points, 12 steps) on 16 vCPUs (Intel Xeon), summing to 70 s.", "Our DFT code, r²SCAN+rVV10 single point with band energies, 3 runs (18 atoms, 32 k-points): from 11 s (bands at 22 k-points) to 19 s (bands at 107 k-points) on 16 vCPUs (Intel Xeon), summing to 43 s.", "Our DFT code, r²SCAN+rVV10+SOC single point with band energies (18 atoms, 24 k-points, bands at 15 k-points): 20 s on 16 vCPUs (Intel Xeon).", "Together these used 45 vCPU-minutes."]}}